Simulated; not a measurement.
{"step": "Al(CH3)ClI* → Al(CH3)Cl* + I*", "face": "γ-TiAl(110)", "about": "Part of a network of reactions for the thermal atomic layer deposition of TiAl on itself. The slab was cut from the crystal at rev-vdW-DF2's lattice (a = 2.808, c = 4.064 Å), and is 8.4 Å thick, with its lowest 57% of atoms held and Al outermost. Its indices are those of the usual four-atom cell, whose a is √2 times that one. In rev-vdW-DF2 it had the lowest surface energy, by only 1 to 3%, of 8 endings of 5 low-index faces that aren't polar, each in its smallest cell, at chemical potentials midway between those of the film's equilibria with its two neighbouring solids. In rev-vdW-DF2's tests of this slab with Cl, CO and an adatom, a finer k-mesh than the energies' moved an energy of adsorption by up to 0.02 eV (1.3%), a wider cell (where the site was the same) by 0.02 eV (1.4%), and more held layers by 0.09 eV (6.0%), where the percentages are of those energies' mean size. The film is taken to be this form of the crystal, though it may grow in another, or be amorphous. The clean slab has no moment in rev-vdW-DF2, but r²SCAN+rVV10 has a magnetic state that is 5 meV an atom lower, which isn't used.", "method": "Plane-wave PAW DFT in our DFT code. rev-vdW-DF2 made the structures and vibrations, from starts that learned potentials proposed, and r²SCAN+rVV10, optB88-vdW and RPBE are single points on those structures. optB88-vdW is close kin to rev-vdW-DF2, so their agreement shows little, and RPBE has no dispersion, so it binds large fragments too weakly. A star marks what is adsorbed. Each fragment is alone in its cell on a clean face, where a film that grows is crowded and rough. Energies are electronic, with no zero-point energy unless they say so. The slab is Al48Ti36, with its lowest 48 atoms held, in a cell of 1.37 nm² by 25 Å, with a dipole correction. Its k-mesh is 2×2 shifted for structures and 3×3 for energies, which are extrapolated from a Gaussian smearing of 0.2 eV. Each energy had a search for lower electronic states. rev-vdW-DF2's also tested for a magnet, and the other methods have spin only where it found one. Wavenumbers are with the slab held still, so by the reduced mass the stretch of a bond to one of its atoms is too low, by up to about half where that atom is much the lighter. Reactants and products are each at their lowest found, and apart, from runs that aren't among those timed here. Free molecules and solids were relaxed in rev-vdW-DF2 too, in cells and meshes of their own, and each method has one cutoff for them and the slab. Atoms count as bonded within 1.22 times the sum of their covalent radii plus 0.1 Å, and hollows of different stacking aren't told apart.", "search": "The learned potential PET-MAD began 18 scans and 40 guesses with the bonds half made, and refined the lowest, which it also tried at 24 other places. Another learned potential climbed from 32 copies of the lowest tops. DFT tried 1 of the lowest paths, and a lower one may exist. Moves between sites and conformers are taken to be faster than the step. One calculator jumped between all these structures, which is the likely cause of any warning on its trajectory's energy.", "known_errors": ["Against 15 barriers of small molecules on Ru, Rh, Ir and NiAl, derived from measurements (three are those of functionals that match molecular beams, one of them RPBE), the mean absolute error was 0.41 eV (46% of the mean size) in rev-vdW-DF2, 0.50 (55%) in r²SCAN+rVV10, 0.35 (39%) in optB88-vdW and 0.16 (18%) in RPBE. On average rev-vdW-DF2 put the 7 from the gas 0.56 eV (77%) too low, the 5 splittings on the surface 0.29 eV (31%) too low and the 3 recombinations 0.28 eV (22%) too high. In rev-vdW-DF2, 29 differences between them of over 0.2 eV (0.87 on average) were 58% off, and 86% had the right sign. So rev-vdW-DF2 missed our pass mark (0.2 eV and 25%, with differences under 50% off and 85% right in sign). RPBE met it. Trends between faces are barely tested. No measured case had a halogen, a precursor or a large ligand, or was on Mo or a silicide.", "In all 26 whole reactions that were checked against tabulated enthalpies (of metal halides, carbonyls and RuO₄), all four methods put the way from the gaseous precursor to the film too far uphill, by a mean 1.6 to 1.9 eV a molecule (47% to 57% of the mean size). Their spread doesn't show this error, and how it's shared among the steps is unknown.", "A random 162 steps were searched again on PET-MAD alone, about three times as hard and from another seed. In rev-vdW-DF2 its top was over 0.1 eV lower (about 14% of a typical barrier) in 24, and that much higher in 11. Only 10 of the lower ones were converged saddles that lead to the products, and those were at most 0.5 eV lower.", "As a test of the program alone, VASP made r²SCAN+rVV10 single points on the same structures for 1099 steps of smaller fragments without spin. Its barriers differed from our DFT code's by a mean 0.004 eV (0.6% of their mean size), and by at most 0.03."], "outcome": "The top is a saddle that was converged on DFT's forces, with a negative curvature along its mode. DFT relaxations from its two sides gave the structures before and after it. Those could stop at 0.05 eV/Å, so either may be a shelf and no true minimum.", "top_above_the_reactants_eV": {"rev-vdW-DF2": 0.02, "r²SCAN+rVV10": 0.03, "optB88-vdW": 0.03, "RPBE": 0.04, "range": "0.02 eV, of values near zero (0.01 eV without RPBE)"}, "top_above_the_free_molecule_eV": {"rev-vdW-DF2": -1.8, "r²SCAN+rVV10": -1.92, "optB88-vdW": -1.79, "RPBE": -0.95, "range": "0.97 eV, 60% of their mean size (0.13 eV without RPBE)", "signs": "agree"}, "reaction_energy_eV": {"rev-vdW-DF2": 0.02, "r²SCAN+rVV10": 0.04, "optB88-vdW": 0.04, "RPBE": -0.03, "range": "0.07 eV, of values near zero (0.02 eV without RPBE)", "signs": "too near zero to tell"}, "rates": {"about": "By transition-state theory, at kT/h over the highest in free energy of the top and the two sides, with no tunnelling, diffusion or count of equivalent paths. Where two fragments meet, a constant is per site, and is to be multiplied by both coverages. The adsorbate's atoms vibrate harmonically on a rigid slab, with imaginary modes and those under 50 cm⁻¹ raised to that, which understates the entropy of what is loosely bound.", "°C": [200, 300, 400], "forward": {"rev-vdW-DF2_zero_point_change_to_the_top_eV": 0.0, "rev-vdW-DF2_prefactor_over_the_top_at_300_°C_per_s": "1.8e+12", "log10_rate_constant_per_s": {"rev-vdW-DF2": [12.1, 12.1, 12.1], "r²SCAN+rVV10": [12.0, 12.0, 12.1], "optB88-vdW": [12.0, 12.1, 12.1], "RPBE": [11.9, 12.0, 12.0], "range": [0.2, 0.1, 0.1], "range_without_RPBE": [0.1, 0.1, 0.0]}}, "backward": {"rev-vdW-DF2_zero_point_change_to_the_top_eV": 0.0, "rev-vdW-DF2_prefactor_over_the_top_at_300_°C_per_s": "7.0e+11", "log10_rate_constant_per_s": {"rev-vdW-DF2": [11.9, 11.9, 11.9], "r²SCAN+rVV10": [11.9, 11.9, 11.9], "optB88-vdW": [12.0, 12.0, 11.9], "RPBE": [11.1, 11.2, 11.3], "range": [0.9, 0.8, 0.6], "range_without_RPBE": [0.1, 0.1, 0.0]}}, "from_the_gas": {"about": "Of an ideal gas that is trapped at every collision, and then either leaves or takes this step, on 15 sites a nm².", "collisions_per_site_and_s_at_10_Pa": [5600.0, 5100.0, 4700.0], "log10_chance_per_collision": {"rev-vdW-DF2": [0.0, 0.0, 0.0], "r²SCAN+rVV10": [0.0, 0.0, 0.0], "optB88-vdW": [0.0, 0.0, 0.0], "RPBE": [0.0, 0.0, 0.0], "range": [0.0, 0.0, 0.0], "range_without_RPBE": [0.0, 0.0, 0.0]}}}, "in_rev-vdW-DF2": {"apart": {"Al(CH3)ClI*": "Al to 4 Al and 1 Ti; Cl to 1 Al; I to 1 Al", "Al(CH3)Cl*": "Al to 4 Al and 1 Ti; Cl to 1 Al", "I*": "I to 2 Al"}, "along_the_path": {"before": {"eV_against_the_top_on_the_structures_mesh": -0.01, "parting_Al1–I7_Å": 2.92, "bonded": "Al to 4 Al and 1 Ti; Cl to 1 Al; I to 1 Al"}, "top": {"eV_against_the_top_on_the_structures_mesh": 0.0, "parting_Al1–I7_Å": 3.13, "bonded": "Al to 4 Al and 1 Ti; Cl to 1 Al; I to 1 Al"}, "after": {"eV_against_the_top_on_the_structures_mesh": -0.06, "parting_Al1–I7_Å": 3.72, "bonded": "Al to 4 Al and 1 Ti; Cl to 1 Al; I to 2 Al"}}, "at_the_top": {"bonds_to_the_slab_Å": {"Al1–Ti(s)": [2.73], "Al1–Al(s)": [2.87, 2.88, 2.98, 3.0], "Cl6–Al(s)": [2.34], "I7–Al(s)": [2.71]}, "own_bonds_Å": {"Al1–C2": 1.98, "C2–H3": 1.1, "C2–H4": 1.1, "C2–H5": 1.1, "Al1–Cl6": 2.41, "Al1–I7": 3.13}, "bader_charge_e": -1.11, "bader_charges_e": {"Al1": 1.16, "C2": -0.7, "H3": 0.01, "H4": -0.01, "H5": -0.01, "Cl6": -0.88, "I7": -0.68}, "work_function_eV": {"clean": 4.29, "with_it": 4.71}, "d_band_centre_of_the_bonded_atoms_when_clean_eV": 1.13, "largest_move_of_a_slab_atom_Å": 0.18, "wavenumbers_cm-1": "21i 29 58 82 93 105 121 133 162 176 206 278 603 640 657 1169 1384 1389 2917 2986 3013", "structure_Å": "Al1 0.00 0.00 1.51; C2 0.40 1.22 3.02; H3 0.21 0.72 3.98; H4 -0.23 2.12 2.95; H5 1.45 1.55 3.01; Cl6 -1.84 -1.24 2.46; I7 1.99 -2.10 2.71; Ti(s) 0.00 0.05 -1.22; Al(s) 2.14 -1.33 0.11; Al(s) -2.13 -1.36 0.14; Al(s) 2.11 1.47 -0.03; Al(s) -2.07 1.47 -0.03"}}, "notes": ["No barrier was sought between the gas and its adsorbed state."], "run_times": ["a search for a fragment's poses with the learned potential PET-MAD (91 atoms): 591 s on 16 vCPUs (Intel Xeon).", "a search for a step's saddles with the learned potential PET-MAD (91 atoms): 1,049 s on 16 vCPUs (AMD EPYC).", "rev-vdW-DF2 search for a saddle and its ends in our DFT code, with the learned potential PET-MAD choosing the steps (91 atoms): 784 s on 16 vCPUs (Intel Xeon).", "rev-vdW-DF2 relaxation of a slab in our DFT code (84 atoms): 24 s on 16 vCPUs (AMD EPYC).", "rev-vdW-DF2 single point on a slab in our DFT code, with a search for lower electronic states, 3 runs (84 to 91 atoms): 22 to 639 s each on 16 vCPUs (AMD EPYC, Intel Xeon).", "r²SCAN+rVV10 single point on a slab in our DFT code, with a search for lower electronic states, 2 runs (84 to 91 atoms): 85 to 140 s each on 16 vCPUs (AMD EPYC).", "optB88-vdW single point on a slab in our DFT code, with a search for lower electronic states, 2 runs (84 to 91 atoms): 35 to 74 s each on 16 vCPUs (AMD EPYC).", "RPBE single point on a slab in our DFT code, with a search for lower electronic states, 2 runs (84 to 91 atoms): 26 to 46 s each on 16 vCPUs (AMD EPYC).", "searches for saddles and their ends with a learned potential, and not DFT (91 atoms): 25 s on one shared H100.", "rev-vdW-DF2 force constants of an adsorbate by finite differences in our DFT code, 2 runs (91 atoms): 366 to 1,416 s each on 16 vCPUs (AMD EPYC, Intel Xeon)."]}